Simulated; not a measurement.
{"formula": "CaIrGa4", "space_group": "Pmma", "property": "Bader charges", "method": {"name": "r²SCAN, with Bader's analysis of the density", "program": "our DFT code", "known_error": "In our tests on over 100 crystals, our DFT code's and VASP's mean charges of an element differed by 0.01 e in the median, and by about 0.3 e at most, in perchlorates, where our DFT code's match a calculation with all the electrons."}, "notes": ["Sites are numbered by element in the order of the structure's list, and are given only where an element's atoms differ by 0.05 e or more.", "A Bader charge is not an oxidation state: in a salt it's usually smaller, and in an alloy it also counts how the atoms share the space.", "Our own script averages the atoms' charges, and gives any maximum of the density on a bond between two like atoms of a non-metal or metalloid to those atoms.", "Electrons between the atoms, as in an electride, count as an atom's unless the density has a maximum there.", "The values leave out spin–orbit coupling."], "structure": {"cell": {"a": 7.877, "b": 4.002, "c": 6.952}, "sites": [["Ca", "2e", 0.25, 0, 0.382], ["Ir", "2e", 0.25, 0, 0.808], ["Ga", "2a", 0, 0, 0], ["Ga", "2f", 0.25, 0.5, 0.0594], ["Ga", "4j", 0.0631, 0.5, 0.6856]], "relaxed_in": "r²SCAN", "starting_structure": "a calculated one from the Alexandria database"}, "values": {"mean_charges_e": {"Ca": 1.37, "Ir": -1.52, "Ga": 0.04}, "charges_of_unlike_sites_e": {"Ga1": 0.35, "Ga2": -0.11, "Ga3": -0.04}, "mean_basin_volumes_Å3": {"Ca": 13.8, "Ir": 23.0, "Ga": 18.2}}, "ground_state": {"method": "r²SCAN", "program": "our DFT code", "energy_above_hull_meV_per_atom": 42, "magnetic_order": "none"}, "run_times": {"this_property": ["Our DFT code, r²SCAN single point with Bader charges (12 atoms, 400 k-points): 50 s on 4 vCPUs (AMD EPYC)."]}}